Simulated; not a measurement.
{"formula": "NdVO4", "space_group": "I4_1/amd", "property": "relaxed structure and ground state", "method": {"name": "PBE+D3", "program": "our DFT code", "in_general": "The crystal is relaxed with density functional theory in our DFT code, a plane-wave PAW code, using PBE+D3, with spin. That is PBE, a GGA functional, with the D3(BJ) correction for dispersion forces. DFT starts from a learned potential's guess (PET-MAD or PET-OMat) where that lies near the starting structure, and from the starting structure too where the guess goes far. A few collinear magnetic orders are tried wherever a moment survives, and the relaxation keeps the starting symmetry unless such an order lowers it. All this is at 0 K, for perfectly ordered crystals, without zero-point energy, spin–orbit coupling or a Hubbard U.", "caveats": ["Holding 4f in the core can leave false steps in formation energy against La and Lu, which keep it in the valence. We haven't measured them in PBE+D3. A frozen 4f shell overstates the lanthanides' contraction. In our r²SCAN tests against measured cells, insulators' volumes were typically 2% too large with Pr or Nd and 1 to 2% too small with Dy to Tm, against 0.5% too large with Y, La or Lu.", "Our PAW files hold the 4f electrons of Nd in the core, as those of a trivalent ion, so its 4f moments and levels are left out unless a method treats that shell by name."]}, "notes": ["Nd is calculated as trivalent, with its 4f electrons held in the core, so their moment and levels are left out. Its PAW file is pslibrary's, regenerated by Quantum ESPRESSO 7.5's atomic code with an added f projector that was set by agreement with VASP.", "Holding 4f in the core can leave false steps in formation energy against La and Lu, which keep it in the valence. We haven't measured them in PBE+D3. A frozen 4f shell overstates the lanthanides' contraction. In our r²SCAN tests against measured cells, insulators' volumes were typically 2% too large with Pr or Nd and 1 to 2% too small with Dy to Tm, against 0.5% too large with Y, La or Lu."], "structure": {"origin_choice": 2, "cell": {"a": 7.368, "c": 6.443}, "sites": [["Nd", "4a", 0, 0.75, 0.125], ["V", "4b", 0, 0.25, 0.375], ["O", "16h", 0, 0.0699, 0.2058]], "relaxed_in": "PBE+D3", "starting_structure": "a measured one from the Crystallography Open Database", "before_relaxation": {"space_group": "I4_1/amd", "origin_choice": 2, "cell": {"a": 7.33, "c": 6.43}, "sites": [["Nd", "4a", 0, 0.75, 0.125], ["V", "4b", 0, 0.25, 0.375], ["O", "16h", 0, 0.06, 0.225]]}}, "values": {"volume_Å3_per_atom": 14.57, "density_g_per_cm3": 4.92, "formation_energy_eV_per_atom": -3.007, "band_gap_eV": 2.96, "least_direct_gap_eV": 2.96, "magnetic_order_without_4f_moments": "none"}, "measured": ["Measured at an unlisted temperature: a = 7.330 Å and c = 6.430 Å (Milligan and Vernon, Journal of Physical Chemistry 56, 145, 1952; COD 1527827). The relaxed volume is 1.2% larger. In the measured cell, the relaxed fractional coordinates put every atom within 0.15 Å of its measured place."], "notes_on_the_results": {"notes": ["Relaxed NdVO₄: space group I4_1/amd, 12 atoms in the primitive cell, 14.57 Å³ per atom, 4.92 g/cm³", "Neighbours: Nd has 8 O (4 at 2.41 and 4 at 2.51 Å) [distorted NdO₈ triangular dodecahedron]. V has 4 O at 1.72 Å [VO₄ tetrahedron, angles 101 to 114°]. O has 1 V at 1.72 Å and 2 Nd at 2.41 and 2.51 Å. The shortest Nd–V distance is 3.22 Å.", "DFT ends in this structure both from the starting structure and from a learned potential's guess.", "Formation energy: −3.007 eV per atom, from double hcp Nd (space group P6_3/mmc), bcc V (space group Im-3m) and O₂ molecules.", "Magnetism: no moments survive from a start with parallel spins. Nd's 4f moment is left out, since its 4f electrons are held in the core.", "Band gap (PBE+D3): 2.96 eV, direct, at Γ."]}, "run_times": {"this_calculation": ["The learned potential PET-OMat, first guess at the structure, which DFT may not use (12 atoms): 9 s on 4 vCPUs (AMD EPYC).", "Our DFT code, PBE+D3 single point, 3 runs (12 atoms): from 4 s (6×6×6 k-mesh) to 7 s (4×4×4 k-mesh, spin-polarised) on 4 vCPUs (AMD EPYC), summing to 18 s.", "Our DFT code, PBE+D3 relaxation, 2 runs (12 atoms): 13 s (32 k-points, 5 steps) and 21 s (45 k-points, 8 steps) on 4 vCPUs (AMD EPYC).", "Our DFT code, PBE+D3 single point with band energies, 3 runs (12 atoms, 45 k-points): from 3 s (bands at 9 k-points) to 6 s (bands at 60 k-points) on 4 vCPUs (AMD EPYC), summing to 13 s.", "s-dftd3, D3 dispersion energies at several volumes (12 atoms): 1 s on 4 vCPUs (Intel Xeon).", "Together these used 5.0 vCPU-minutes."]}}